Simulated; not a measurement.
{"formula": "C13H16O4S", "space_group": "P2_1", "property": "refractive index and optical absorption", "method": {"name": "r²SCAN+rVV10 by independent particles, moved to HSE06's gap, without excitons, local fields, phonons or spin–orbit coupling", "program": "dft", "known_error": "In our tests on three crystals of molecules or rare-gas atoms the refractive index was 6 to 9% too high, partly because their relaxed cells are denser than the measured ones."}, "notes": ["Local fields, which are strong in a molecule or a molecular ion, would lower the index most along its bonds, and can halve the birefringence, though they hardly changed a carbonate's.", "The onsets rest on HSE06's gap, which is too narrow in such crystals, and leave out excitons, which lower a real edge and so take back much of that error, or reverse it. In our two tests, that gap lay 0.3 and 0.4 eV above the measured edge of absorption.", "Coordinates of k are in the reciprocal axes of the conventional cell.", "The remaining notes are on the crystal's structure and ground state.", "In a crystal of molecules, the gap in r²SCAN+rVV10 was typically 35 to 45% narrower than by G₀W₀ in our tests."], "caution": "The crystal's structure or ground state is in some doubt; see the notes after the results.", "structure": {"cell": {"a": 8.356, "b": 7.584, "c": 9.959, "beta": 101.47}, "sites": [["C", "2a", 0.0231, 0, 0.2753], ["C", "2a", 0.061, 0.5961, 0.8278], ["C", "2a", 0.1142, 0.8426, 0.254], ["C", "2a", 0.1366, 0.6887, 0.3551], ["C", "2a", 0.2759, 0.8072, 0.3498], ["C", "2a", 0.2631, 0.2968, 0.5694], ["C", "2a", 0.3068, 0.2568, 0.0656], ["C", "2a", 0.3581, 0.7781, 0.8534], ["C", "2a", 0.401, 0.3106, 0.9726], ["C", "2a", 0.4508, 0.7229, 0.7592], ["C", "2a", 0.3807, 0.2132, 0.1994], ["C", "2a", 0.4304, 0.8222, 0.9872], ["C", "2a", 0.5037, 0.6229, 0.3609], ["H", "2a", 0.0295, 0.0438, 0.3804], ["H", "2a", 0.1108, 0.806, 0.1482], ["H", "2a", 0.0801, 0.6974, 0.4435], ["H", "2a", 0.1347, 0.561, 0.3066], ["H", "2a", 0.0714, 0.561, 0.935], ["H", "2a", 0.1752, 0.2485, 0.0341], ["H", "2a", 0.1755, 0.3341, 0.4776], ["H", "2a", 0.2013, 0.2174, 0.6358], ["H", "2a", 0.3137, 0.9007, 0.4327], ["H", "2a", 0.3437, 0.3456, 0.8687], ["H", "2a", 0.3929, 0.6953, 0.654], ["H", "2a", 0.3133, 0.4155, 0.6248], ["H", "2a", 0.4329, 0.523, 0.403], ["H", "2a", 0.3081, 0.1735, 0.2729], ["H", "2a", 0.3571, 0.8668, 0.0584], ["H", "2a", 0.5709, 0.5647, 0.2883], ["O", "2a", 0.1097, 0.8395, 0.6555], ["O", "2a", 0.0894, 0.9228, 0.8942], ["O", "2a", 0.3996, 0.7488, 0.2847], ["O", "2a", 0.3882, 0.196, 0.5273], ["S", "2a", 0.1445, 0.8006, 0.801]], "relaxed_in": "r²SCAN+rVV10", "starting_structure": "a measured one from the Crystallography Open Database"}, "values": {"refractive_index_at_long_wavelengths": 1.71, "electronic_permittivity": 2.92, "refractive_index_at_589_nm": 1.75, "refractive_index_at_589_nm_by_polarisation": {"along b": 1.67, "at 23° from c": 1.72, "at 35° from a": 1.84}, "birefringence_at_long_wavelengths": 0.154, "birefringence_at_589_nm": 0.176, "abbe_number": 27, "onset_of_direct_absorption_at_1_per_μm_eV": 4.83, "onset_above_band_gap_eV": 0.04, "onset_of_direct_absorption_at_10_per_μm_eV": 4.85, "direct_absorption_at_589_nm_per_μm": 0, "efficiency_of_an_ideal_solar_cell_0.5_μm_thick_by_direct_absorption_percent": 0.0}, "ground_state": {"method": "r²SCAN+rVV10", "program": "dft", "energy_above_hull_meV_per_atom": 256, "magnetic_order": "none"}, "notes_on_the_results": {"notes": ["Every transition is moved up by 0.90 eV, which makes the least direct gap 4.83 eV, as in HSE06. The band gap in HSE06 is 4.79 eV, and without phonons nothing is absorbed between the two.", "The transition across r²SCAN+rVV10's least direct gap, at a point near k = (0.03, 0, 0.22), is weak: its Kane energy 2|p|²/m is 0.54 eV, as a mean over polarisations. The first transition at that point whose mean Kane energy is 1 eV or more lies 0.11 eV higher. But absorption is strong just above that gap, so the transition across the least direct gap doesn't describe the edge.", "Up to 12 eV, the mean ε₂, smoothed by 0.1 eV, has peaks of 4.3 at 5.0 eV and 3.5 at 6.4 eV.", "The remaining notes are on the crystal's structure and ground state.", "The crystal's relaxation moved far from the starting structure.", "Its volume ends 10% smaller and its cell's b ends 8% shorter than in the measured structure from which it began. The calculation leaves out thermal and zero-point expansion."]}, "run_times": {"this_property": ["HSE06 single point with band energies (68 atoms, 12 k-points, bands at 8 k-points): 61 s on 16 vCPUs (AMD EPYC).", "r²SCAN+rVV10 single point with independent-particle optics (68 atoms, 36 k-points, 18-point k-mesh for the optics, 254 bands, k·p interpolation between the k-points): 50 s on 16 vCPUs (AMD EPYC).", "r²SCAN+rVV10 single point with independent-particle optics (68 atoms, 36 k-points, 1 k-point for the optics, 100 empty bands): 42 s on 16 vCPUs (AMD EPYC).", "Together these used 41 vCPU-minutes."]}}